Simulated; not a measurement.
{"material": "amorphous SiO₂/largely crystalline HfO₂ with an oxide layer of 50% Be and 50% Mg", "family": "dipole layers between amorphous silica and largely crystalline hafnia", "design": {"dopant": "Mg", "codopant": "Be", "share": 50}, "added_cations_1e14_per_cm2": {"Be": 3.63, "Mg": 3.63}, "method": "Learned potentials made this structure. NEP89 quenched the two films, and PET-MAD relaxed them, and then, with every mass set to 25 u, melted the middle of the stack at 5000 K, held it at 3200 K for 4.5 ps, cooled it to 1400 K in 9 ps and then to 100 K, and relaxed it. r²SCAN at 500 eV (PAW, Γ point, dipole correction) then relaxed it for up to 12 steps, towards 0.12 eV/Å. Atoms tagged 0 stayed where the potentials put them, and those tagged 2 moved as one body. The undoped stacks' and crystalline oxides' values were calculated beforehand in the DFT code, with the same PAW files. A threshold shift is the vacuum step of a blank, which is the same stack with a layer of HfO₂, less this stack's.", "check_against_measurements": "This method missed its check: for six elements, differences between mean shifts were 0.32 V off, where 0.25 was allowed and predicting no change gives 0.44. That supports a large change's direction, and not its size. The other quantities are unchecked. No measured shift was compared for Be.", "limits": "There is no silicon channel, gate metal or fixed charge, and the layer was put at the interface by hand. The potentials have no explicit long-range electrostatics. PET-MAD's energies favour large dipoles more than r²SCAN's do, so it probably exaggerates differences between layers. The slab's free faces can set its gap. The melt's height is fixed by an assumed volume for each oxide, which the added thickness mostly repeats.", "note": "This is one small glass. Its step scatters from glass to glass by 0.6 to 1.2 V, depending on the layer, so only the mean of many is a prediction. A state's shares are as the DFT code divides it among the atoms, and another division would give other shares.", "zero_of_the_shifts": "The blank only adds HfO₂ to HfO₂, which should shift nothing, yet its vacuum step lies 0.26 ± 0.05 V from that of the stack with no layer, for an unknown cause. So the zero of these shifts is unsure by about that much, and those from the blank were mostly more negative than the measured ones. This layer's mean shift is negative from the blank and positive from the stack with no layer, so the calculation doesn't show which way it moves a threshold.", "threshold_shift_of_all_cells_V": {"mean": -0.134, "standard_error": 0.073, "cells": 125, "mean_from_the_stack_with_no_layer": 0.137}, "r2SCAN": {"vacuum_step_hafnia_less_silica_eV": -1.364, "slab_gap_eV": 3.763, "highest_filled_state_shares": {"O": 0.94, "Si": 0.03, "Hf": 0.01, "Be": 0.01, "Mg": 0.0}, "lowest_empty_state_shares": {"O": 0.39, "Si": 0.0, "Hf": 0.61, "Be": 0.0, "Mg": 0.0}, "threshold_shift_V": -0.155, "largest_force_left_eV_per_angstrom": 0.234, "dopants": {"Be": {"effective_coordination_number": 3.42, "oxygen_bond_angstrom": 1.615, "share_of_its_oxygens_on_Si": 0.21, "share_of_its_oxygens_on_Hf": 0.79}, "Mg": {"effective_coordination_number": 3.91, "oxygen_bond_angstrom": 2.014, "share_of_its_oxygens_on_Si": 0.36, "share_of_its_oxygens_on_Hf": 0.71}}, "Si_O_Si_bridges": 45, "oxygens_on_one_Si": 6, "O_O_bonds": 0}, "structure_from_the_learned_potentials": {"cell_angstrom": [10.5, 10.5, 28.0], "elements": "O Si O Si O O O Si O O Si Si O O Si Si O Si O Si O O O O O O Si O O Si Si O Si O O O O O O O O O Si O Si Si Si Si O O O O O O O O Si Si O O O O Si Si O O Si O O O O Si O O Hf O Hf O O O O O O O Hf Hf O Hf O O O O O O O O O O O Hf O Hf O O O Hf Hf O Hf O Hf O O O O Hf O O O O O Hf Hf Hf O Hf O Hf O O O O O Hf Hf O Hf Hf Hf O Hf O Hf O O O Be Be Be Mg O O O Mg Mg O O Mg O Be", "tags": "1001101011100111000101100011100111001000000110010111100010001011001111101211211111111112221221112222222121112221222121212221111122212112222111221111111111111111", "positions_angstrom": [[7.664, 3.228, 11.788], [8.084, 5.656, 6.735], [2.458, 1.23, 7.931], [1.363, 2.252, 11.187], [3.974, 6.042, 10.076], [4.621, 7.228, 5.64], [2.173, 3.083, 10.039], [8.967, 0.831, 7.319], [4.027, 7.145, 12.494], [5.518, 8.167, 10.496], [3.705, 2.507, 13.257], [7.81, 8.662, 6.936], [7.625, 8.585, 8.569], [8.525, 6.734, 10.963], [3.046, 6.246, 11.425], [6.51, 9.111, 9.639], [8.011, 5.58, 8.363], [2.859, 3.557, 5.902], [8.404, 7.239, 6.408], [8.81, 6.564, 12.604], [5.014, 1.647, 7.378], [10.024, 7.748, 13.094], [10.425, 2.744, 11.799], [6.356, 9.006, 6.304], [0.539, 3.223, 8.099], [4.599, 8.04, 8.103], [6.323, 2.326, 11.58], [9.322, 4.378, 10.182], [7.655, 6.772, 13.648], [5.016, 5.669, 6.054], [3.93, 6.607, 8.529], [7.382, 9.907, 10.754], [1.244, 7.39, 9.362], [2.473, 5.048, 12.272], [9.648, 1.973, 6.37], [4.716, 5.544, 7.632], [1.134, 0.83, 10.465], [10.43, 6.488, 9.087], [6.643, 5.344, 5.97], [5.637, 10.237, 8.893], [2.336, 6.854, 8.287], [2.965, 3.714, 7.513], [6.07, 1.26, 8.524], [4.931, 2.844, 12.214], [4.693, 8.559, 11.875], [10.417, 3.417, 6.581], [4.815, 8.59, 6.574], [9.909, 9.394, 12.699], [9.85, 0.458, 8.614], [9.96, 9.552, 11.1], [8.407, 9.79, 13.182], [2.354, 2.042, 12.425], [1.805, 7.168, 10.87], [3.967, 4.629, 5.307], [7.546, 1.38, 7.877], [0.984, 8.976, 9.179], [7.074, 10.027, 12.322], [3.644, 0.997, 6.789], [3.87, 9.921, 6.359], [9.304, 4.615, 6.35], [3.772, 1.1, 14.125], [1.226, 3.705, 5.598], [9.032, 5.86, 9.628], [9.19, 3.806, 11.684], [8.76, 9.914, 6.531], [3.258, 1.998, 5.542], [0.189, 10.221, 9.799], [3.568, 9.647, 11.811], [6.092, 2.049, 9.978], [9.439, 5.051, 12.718], [5.49, 2.256, 15.624], [2.073, 2.758, 8.466], [5.044, 5.672, 15.617], [3.309, 9.045, 20.871], [10.308, 0.837, 18.653], [1.735, 5.272, 18.04], [1.557, 7.931, 21.157], [3.802, 0.324, 16.717], [10.414, 1.853, 16.983], [1.038, 3.0, 15.176], [0.066, 7.691, 16.911], [8.732, 2.261, 14.368], [5.211, 2.499, 18.893], [4.774, 5.245, 18.367], [10.337, 1.396, 14.942], [3.497, 7.267, 15.008], [6.877, 7.714, 16.99], [10.308, 0.018, 22.26], [8.556, 4.115, 22.686], [5.055, 4.115, 22.693], [9.816, 4.486, 17.678], [8.559, 1.309, 22.635], [1.559, 9.369, 22.683], [1.155, 10.047, 18.13], [6.631, 10.374, 16.799], [1.966, 5.912, 14.811], [10.306, 9.045, 20.87], [8.556, 9.367, 22.686], [5.056, 6.558, 22.636], [3.308, 5.265, 22.262], [10.304, 1.268, 20.675], [3.309, 0.014, 22.262], [1.554, 6.559, 22.628], [1.471, 7.634, 19.056], [1.553, 1.311, 22.632], [10.354, 6.29, 18.441], [3.252, 6.484, 18.577], [3.247, 7.77, 17.017], [6.807, 0.016, 22.262], [3.31, 3.795, 20.871], [8.555, 2.68, 21.16], [8.57, 7.165, 18.961], [6.803, 3.796, 20.872], [3.309, 1.268, 20.68], [5.058, 9.366, 22.689], [3.559, 1.405, 18.461], [6.802, 6.519, 20.68], [3.494, 3.744, 14.23], [6.804, 9.047, 20.87], [1.574, 2.275, 18.948], [10.307, 6.517, 20.675], [8.556, 7.93, 21.159], [6.806, 5.264, 22.264], [7.34, 1.274, 15.376], [5.089, 10.47, 18.846], [1.208, 3.458, 17.087], [5.051, 7.746, 18.968], [5.156, 4.026, 16.727], [1.56, 4.117, 22.685], [3.308, 6.518, 20.678], [5.06, 1.309, 22.638], [9.005, 0.006, 15.737], [8.558, 6.556, 22.63], [5.028, 9.137, 17.23], [6.912, 1.094, 18.568], [10.308, 3.793, 20.87], [5.057, 7.928, 21.161], [1.559, 2.679, 21.158], [10.308, 5.265, 22.259], [5.074, 8.477, 15.265], [6.683, 6.4, 18.51], [7.638, 2.303, 16.99], [5.056, 2.678, 21.162], [6.806, 1.27, 20.678], [6.62, 1.054, 12.612], [8.528, 2.527, 19.122], [2.459, 4.801, 13.815], [1.145, 8.578, 17.796], [8.365, 3.571, 17.817], [2.536, 10.195, 13.338], [0.433, 10.402, 13.477], [3.307, 3.037, 17.117], [7.094, 4.664, 17.589], [8.378, 9.125, 17.063], [0.642, 7.407, 14.87], [5.945, 9.014, 12.837], [2.18, 8.602, 14.5], [6.464, 7.043, 15.096], [8.562, 10.315, 18.659], [4.244, 1.285, 15.56]]}, "structure_after_r2SCAN": {"cell_angstrom": [10.5, 10.5, 28.0], "elements": "O Si O Si O O O Si O O Si Si O O Si Si O Si O Si O O O O O O Si O O Si Si O Si O O O O O O O O O Si O Si Si Si Si O O O O O O O O Si Si O O O O Si Si O O Si O O O O Si O O Hf O Hf O O O O O O O Hf Hf O Hf O O O O O O O O O O O Hf O Hf O O O Hf Hf O Hf O Hf O O O O Hf O O O O O Hf Hf Hf O Hf O Hf O O O O O Hf Hf O Hf Hf Hf O Hf O Hf O O O Be Be Be Mg O O O Mg Mg O O Mg O Be", "tags": "1001101011100111000101100011100111001000000110010111100010001011001111101211211111111112221221112222222121112221222121212221111122212112222111221111111111111111", "positions_angstrom": [[7.664, 3.351, 11.735], [8.084, 5.656, 6.735], [2.458, 1.23, 7.931], [1.374, 2.247, 11.138], [3.954, 6.019, 10.073], [4.621, 7.228, 5.64], [2.189, 3.109, 10.031], [8.967, 0.831, 7.319], [4.155, 7.104, 12.426], [5.651, 8.089, 10.453], [3.772, 2.486, 13.121], [7.81, 8.662, 6.936], [7.625, 8.585, 8.569], [8.56, 6.74, 10.892], [3.04, 6.242, 11.435], [6.546, 9.132, 9.622], [8.011, 5.58, 8.363], [2.859, 3.557, 5.902], [8.404, 7.239, 6.408], [8.909, 6.592, 12.497], [5.014, 1.647, 7.378], [10.102, 7.765, 13.008], [10.436, 2.709, 11.771], [6.356, 9.006, 6.304], [0.539, 3.223, 8.099], [4.599, 8.04, 8.103], [6.39, 2.38, 11.516], [9.38, 4.36, 10.16], [7.726, 6.824, 13.477], [5.016, 5.669, 6.054], [3.93, 6.607, 8.529], [7.416, 9.982, 10.699], [1.245, 7.389, 9.359], [2.398, 5.163, 12.39], [9.648, 1.973, 6.37], [4.716, 5.544, 7.632], [1.168, 0.83, 10.417], [10.43, 6.488, 9.087], [6.643, 5.344, 5.97], [5.637, 10.237, 8.893], [2.336, 6.854, 8.287], [2.965, 3.714, 7.513], [6.07, 1.26, 8.524], [4.951, 2.836, 12.052], [4.788, 8.523, 11.779], [10.417, 3.417, 6.581], [4.815, 8.59, 6.574], [9.978, 9.41, 12.647], [9.85, 0.458, 8.614], [9.936, 9.578, 11.054], [8.47, 9.816, 13.15], [2.343, 2.06, 12.392], [1.816, 7.18, 10.866], [3.967, 4.629, 5.307], [7.546, 1.38, 7.877], [0.984, 8.976, 9.179], [7.147, 10.078, 12.266], [3.644, 0.997, 6.789], [3.87, 9.921, 6.359], [9.304, 4.615, 6.35], [3.892, 1.03, 13.881], [1.226, 3.705, 5.598], [9.052, 5.833, 9.6], [9.23, 3.822, 11.678], [8.76, 9.914, 6.531], [3.258, 1.998, 5.542], [0.198, 10.226, 9.773], [3.629, 9.56, 11.609], [6.157, 2.066, 9.941], [9.549, 5.092, 12.658], [5.689, 2.267, 15.292], [2.073, 2.758, 8.466], [5.268, 5.649, 15.369], [3.627, 9.19, 20.482], [10.638, 1.124, 18.195], [1.993, 5.369, 17.957], [1.875, 8.076, 20.767], [4.014, 0.393, 16.422], [10.928, 2.139, 16.476], [1.179, 3.456, 14.576], [0.306, 7.871, 16.606], [8.939, 2.494, 13.998], [5.512, 2.67, 18.453], [5.1, 5.39, 18.048], [10.601, 1.702, 14.491], [3.7, 7.11, 14.762], [7.173, 7.877, 16.668], [10.626, 0.163, 21.87], [8.874, 4.26, 22.296], [5.373, 4.26, 22.303], [10.126, 4.703, 17.228], [8.877, 1.454, 22.245], [1.877, 9.514, 22.294], [1.429, 10.245, 17.738], [6.902, 10.483, 16.379], [2.112, 5.718, 15.133], [10.624, 9.19, 20.48], [8.874, 9.512, 22.296], [5.374, 6.703, 22.246], [3.626, 5.41, 21.872], [10.622, 1.413, 20.285], [3.627, 0.159, 21.872], [1.872, 6.704, 22.239], [1.77, 7.818, 18.694], [1.871, 1.456, 22.242], [10.647, 6.464, 18.126], [3.543, 6.588, 18.238], [3.433, 7.898, 16.729], [7.125, 0.161, 21.872], [3.628, 3.94, 20.481], [8.873, 2.825, 20.77], [8.867, 7.337, 18.625], [7.121, 3.941, 20.482], [3.627, 1.413, 20.29], [5.376, 9.511, 22.299], [3.789, 1.563, 18.098], [7.12, 6.664, 20.29], [3.633, 3.714, 14.095], [7.122, 9.192, 20.48], [1.858, 2.454, 18.599], [10.625, 6.662, 20.286], [8.874, 8.076, 20.77], [7.124, 5.409, 21.874], [7.592, 1.422, 14.996], [5.41, 10.636, 18.479], [1.557, 3.857, 16.572], [5.34, 7.9, 18.602], [5.53, 4.019, 16.516], [1.878, 4.262, 22.296], [3.626, 6.663, 20.288], [5.378, 1.454, 22.248], [9.334, 0.351, 15.453], [8.876, 6.701, 22.24], [5.275, 9.245, 16.906], [7.208, 1.225, 18.174], [10.626, 3.938, 20.481], [5.375, 8.073, 20.771], [1.877, 2.824, 20.768], [10.626, 5.41, 21.869], [5.187, 8.411, 15.013], [6.983, 6.561, 18.172], [7.814, 2.535, 16.598], [5.374, 2.823, 20.772], [7.124, 1.415, 20.288], [6.775, 1.137, 12.588], [8.886, 2.698, 18.691], [2.29, 4.54, 13.917], [1.473, 8.75, 17.432], [8.675, 3.767, 17.428], [2.642, 10.062, 13.174], [0.576, 10.406, 13.32], [3.572, 3.203, 16.808], [7.447, 4.855, 17.273], [8.705, 9.317, 16.674], [0.817, 7.292, 14.732], [5.981, 9.108, 12.738], [2.325, 8.364, 14.161], [6.636, 7.062, 14.939], [8.888, 10.538, 18.245], [4.489, 1.28, 15.255]]}, "run_times": ["melt and quench of 2 cells with the learned potential PET-MAD, 64 runs (160 atoms): 2,148 to 7,943 s each on 4 vCPUs (AMD EPYC, Intel Xeon).", "r²SCAN relaxation, 126 runs (160 atoms): 101 to 791 s each on 16 vCPUs (AMD EPYC, Intel Xeon).", "HSE06 single point, 4 runs (160 atoms): 426 to 880 s each on 16 vCPUs (AMD EPYC, Intel Xeon)."]}